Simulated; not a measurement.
{"formula": "Fe3Co4", "space_group": "Cm", "property": "relaxed structure and formation energy", "method": {"name": "r²SCAN", "program": "dft", "known_error": "On magnetic metals in our tests, it missed measured formation enthalpies by 0.08 eV per atom and volumes by 2% on average. Its competing phases and elements may have used any of our builds. Put on one zero, their energies agreed within 0.13 meV per atom in nine of ten, but about one magnetic run in fifty ended in another state."}, "notes": ["A learned potential took the relaxation's first steps, and DFT finished it. No distortion of lower symmetry was looked for, except any that an order of spins or orbitals brings, so the crystal may be unstable against one.", "The hull is built from a list of measured and predicted phases of these elements, in the same method. Most of those were relaxed by a learned potential and then loosely by DFT, which in a few left the potential's cell as it was.", "In our tests the cohesive energies of 22 transition metals missed by 0.4 eV per atom on average, and a compound carries its elements' errors in proportion.", "The states at the Fermi level are averaged over about 0.1 eV.", "A label such as Fe1 counts that element's sites, in the structure's order.", "The formation energy is relative to ferromagnetic bcc Fe and ferromagnetic fcc Co (lower in r²SCAN than its usual form).", "r²SCAN puts the magnetic metals Cr, Fe and Co too low in energy beside many of their compounds, so one that has been made can seem unstable, most of all where that element is among its competing phases. In our tests, the formation energies of CoSb, Co₂P, Zr₂Co, HfCo₂, FeGe, FeSi and Cr₃Si lay about 0.1 to 0.2 eV per atom above measured ones, but those of Pt's alloys with Cr or Fe (CrPt₃, FePt, FePt₃ and Fe₃Pt) lay about as far below.", "r²SCAN can give a metal moments that are too large, or that the real one lacks, and can choose the wrong order."], "values": {"formation_energy_eV_per_atom": -0.118, "energy_above_hull_meV_per_atom": 71, "cohesive_energy_eV_per_atom": 4.82, "band_gap_eV": 0.0, "states_at_fermi_level_per_eV_per_atom": 0.64, "unenhanced_sommerfeld_coefficient_mJ_per_K2_per_mol_of_atoms": 1.52, "density_g_per_cm3": 8.45, "volume_Å3_per_atom": 11.32, "magnetic_order": "ferromagnetic", "kind_of_order_is_decided_in_this_method": true, "net_moment_μB_per_formula_unit": 16.06, "dimensions_of_bonding": 3, "is_polar": true, "nearest_neighbours_Å": {"Fe–Co": 2.42}, "neighbours": {"Fe1": "10 Co (5 at 2.42 to 2.46 and 5 at 2.82 to 2.87 Å) and 4 Fe (2 at 2.47, 1 at 2.48 and 1 at 2.80 Å)", "Fe2": "9 Co (6 at 2.44 to 2.45 and 3 at 2.83 to 2.85 Å) and 5 Fe (2 at 2.47 to 2.48 and 3 at 2.80 to 2.81 Å)", "Fe3": "9 Co (5 at 2.44 to 2.47 and 4 at 2.83 to 2.84 Å) and 5 Fe (3 at 2.47 and 2 at 2.81 Å)", "Co1": "7 Fe (3 at 2.44 to 2.47 and 4 at 2.82 to 2.85 Å) and 7 Co (4 at 2.45, 1 at 2.46 and 2 at 2.82 Å)", "Co2": "6 Fe (2 at 2.43, 3 at 2.45 and 1 at 2.84 Å) and 8 Co (3 at 2.44 to 2.46 and 5 at 2.82 to 2.84 Å)", "Co3": "8 Fe (4 at 2.44 to 2.46 and 4 at 2.83 to 2.84 Å) and 6 Co (4 at 2.44 to 2.46 and 2 at 2.84 Å)", "Co4": "7 Fe (4 at 2.42 to 2.45 and 3 at 2.83 to 2.87 Å) and 7 Co (4 at 2.44 to 2.46 and 3 at 2.83 to 2.84 Å)"}, "lowest_mixture_of_other_formulas": [{"formula": "Fe2Co3", "space_group": "I4/mmm", "share_of_atoms": 0.714, "formation_energy_eV_per_atom": -0.176, "structure_is_from": "Alexandria"}, {"formula": "FeCo", "space_group": "Pm-3m", "share_of_atoms": 0.286, "formation_energy_eV_per_atom": -0.219, "structure_is_from": "the Materials Project"}], "energy_above_that_mixture_meV_per_atom": 70}, "structure": {"cell": {"a": 8.473, "b": 3.994, "c": 4.707, "beta": 95.65}, "sites": [["Fe", "2a", 0, 0, 0], ["Fe", "2a", 0.1413, 0, 0.5627], ["Fe", "2a", 0.4293, 0, 0.7048], ["Co", "2a", 0.2853, 0, 0.1353], ["Co", "2a", 0.5721, 0, 0.2774], ["Co", "2a", 0.7133, 0, 0.8499], ["Co", "2a", 0.8566, 0, 0.4204]], "relaxed_in": "r²SCAN", "before_relaxation": {"source": "a calculated one from the Alexandria database", "space_group": "Cm", "cell": {"a": 8.51, "b": 4.003, "c": 4.71, "beta": 95.72}, "sites": [["Fe", "2a", 0, 0, 0], ["Fe", "2a", 0.1445, 0, 0.569], ["Fe", "2a", 0.4288, 0, 0.7119], ["Co", "2a", 0.2843, 0, 0.1418], ["Co", "2a", 0.5736, 0, 0.284], ["Co", "2a", 0.7131, 0, 0.8509], ["Co", "2a", 0.8618, 0, 0.4244]]}}, "notes_on_the_results": {"notes": ["The crystal lies 71 meV per atom above another structure of this formula, one from Alexandria in space group I4/mmm. That structure has a formation energy of −0.189 eV per atom and 11.3 Å³ per atom, and is listed with 7 atoms in its primitive cell. On its own mesh of k-points, that structure's gap is zero in r²SCAN."]}, "run_times": {"relaxation_and_ground_state": ["The learned potential PET-OMat, first guess at the structure, which DFT may not use (7 atoms): 8 s on 4 vCPUs (AMD EPYC).", "r²SCAN single point, 2 runs (7 atoms): 20 s (120 k-points, spin-polarised) and 31 s (560 k-points, light settings) on 4 vCPUs (Intel Xeon).", "r²SCAN single point, 54 runs (spin-polarised): from 14 s (14 atoms, 320 k-points, light settings) to 3.4 min (28 atoms, 270 k-points) on 16 vCPUs (Intel Xeon), summing to 29 min.", "r²SCAN relaxation, 6 runs (spin-polarised): from 36 s (7 atoms, 480 k-points, 6 steps) to 2.0 min (28 atoms, 128 k-points, 6 steps) on 16 vCPUs (Intel Xeon), summing to 6.2 min.", "r²SCAN single point (7 atoms, 560 k-points, spin-polarised, light settings): 3.9 min on 16 vCPUs (Intel Xeon).", "r²SCAN single point with band energies, 2 runs (7 atoms, 1,200 k-points, spin-polarised): 53 s (bands at 359 k-points) and 72 s (bands at 360 k-points) on 16 vCPUs (Intel Xeon).", "Together these used 11 vCPU-hours."]}}